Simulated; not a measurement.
{"formula": "Pt5CdSb", "space_group": "P4/mmm", "property": "plasma frequency and Fermi velocity", "method": {"name": "r²SCAN", "program": "The DFT code and BoltzTraP2 26.3.1", "known_error": "In our tests on 28 metals, its plasma frequencies missed the measured ones by 13% in the median and were mostly too high, most of all in the magnets Fe and FeSn, at 1.7 and 2.6 times the measured."}, "notes": ["BoltzTraP2 interpolated the bands from 2601 irreducible k-points. The sums over the Fermi surface are at 300 K, without spin–orbit coupling. The plasma frequency is Drude's, unscreened. All electrons are taken to have one mean free path λ, which isn't calculated. Correlations that make electrons heavier are left out."], "values": {"plasma_frequency_eV": 4.81, "rms_fermi_velocity_1e5_m_per_s": 6.45, "resistivity_times_mean_free_path_1e-16_ohm_m2": 15.0, "lowest_plasma_frequency_eV": 4.7, "highest_plasma_frequency_eV": 5.01, "resistivity_times_mean_free_path_along_best_axis_1e-16_ohm_m2": 14.9, "resistivity_times_mean_free_path_along_worst_axis_1e-16_ohm_m2": 15.0}, "structure": {"cell": {"a": 3.985, "c": 7.687}, "sites": [["Pt", "1a", 0, 0, 0], ["Pt", "4i", 0, 0.5, 0.2664], ["Cd", "1c", 0.5, 0.5, 0], ["Sb", "1b", 0, 0, 0.5]], "relaxed_in": "r²SCAN", "starting_structure": "a calculated one, made by putting other elements into a structure from the Materials Project or the Crystallography Open Database and relaxing it with the learned potential PET-OMat"}, "ground_state": {"method": "r²SCAN", "program": "dft", "energy_above_hull_meV_per_atom": 0, "magnetic_order": "none"}, "notes_on_the_results": {"notes": ["The plasma frequency is 4.70 eV in the ab plane and 5.01 along c, with a root mean square of 4.81. On their own k-mesh, these sums have 0.37 states per eV and atom at the Fermi level.", "The resistivity times λ is 14.9 × 10⁻¹⁶ Ω m² in the ab plane and 15.0 along c, with a harmonic mean of 15.0."]}, "run_times": {"this_property": ["r²SCAN single point with band energies, 2 runs (7 atoms, 384 k-points): 16 s (bands at 72 k-points) and 18 s (bands at 168 k-points) on 4 vCPUs (Intel Xeon).", "r²SCAN single point with band energies, 8 runs (7 atoms, 384 k-points): from 11 s (bands at 320 k-points) to 23 s (bands at 1,300 k-points) on 16 vCPUs (Intel Xeon), summing to 2.0 min.", "BoltzTraP2, band interpolation and Boltzmann transport, 5 runs (7 atoms, 5 bands): from 7 s (72 irreducible k-points) to 62 s (2,601 irreducible k-points) on 4 vCPUs (AMD EPYC), summing to 1.7 min.", "Together these used 41 vCPU-minutes."]}}